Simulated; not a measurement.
{"formula": "LaCrUO6", "space_group": "P-31c", "property": "band gap", "method": {"name": "HSE06, without phonons or spin–orbit coupling, but for the values that name the coupling", "program": "dft", "known_error": "In our tests on 44 magnetic insulators of 3d metals, HSE06 missed the measured gap, mostly an edge of absorption, by 0.7 eV on average, and was usually too wide."}, "notes": ["Excitations within a partly filled d shell can absorb light far below this gap.", "That is with the moments along c, and is only an estimate, since a magnet's band edges may be other states in the two methods.", "The remaining notes are on the crystal's structure and ground state.", "r²SCAN+U can choose the wrong magnetic order, or give one to a crystal that really has none."], "caution": "The crystal's structure or ground state is in some doubt; see the notes after the results.", "values": {"band_gap_eV": 3.2, "gap_type": "direct", "valence_top_at": "Γ", "conduction_bottom_at": "Γ", "least_direct_gap_eV": 3.2, "band_gap_with_spin_orbit_eV": 3.0, "sizes_of_the_largest_moments_within_atomic_spheres_μB": {"Cr": 2.44}}, "structure": {"cell": {"a": 5.368, "c": 10.394}, "sites": [["La", "2b", 0, 0, 0], ["Cr", "2c", "1/3", "2/3", 0.25], ["U", "2d", "2/3", "1/3", 0.25], ["O", "12i", 0.0121, 0.3681, 0.144]], "relaxed_in": "r²SCAN+U (U = 1 eV on Cr and 1 eV on uranium)", "starting_structure": "a calculated one from the Alexandria database"}, "ground_state": {"method": "r²SCAN+U", "program": "dft", "energy_above_hull_meV_per_atom": 29, "band_gap_eV": 1.71, "band_gap_with_spin_orbit_eV": 1.51, "magnetic_order": "antiferromagnetic", "kind_of_order_is_decided_in_this_method": false}, "notes_on_the_results": {"notes": ["The gap with spin–orbit coupling is HSE06's, less the 0.20 eV that the coupling takes from the gap in r²SCAN+U on this structure.", "The remaining notes are on the crystal's structure and ground state.", "The magnetic order is undecided, since the lowest states are too close to rank with confidence.", "The gap depends on the order: in r²SCAN+U and on the same k-points, another state, with a net moment of 3.0 μB per formula unit, has a gap that is 0.22 eV narrower."]}, "run_times": {"this_property": ["HSE06 single point (18 atoms, 32 k-points, spin-polarised): 2.9 min on 16 vCPUs (Intel Xeon)."]}}